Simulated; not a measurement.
{"formula": "Co3Pt", "space_group": "I4/mmm", "property": "magnetic ground state among collinear orders", "method": {"name": "r²SCAN", "program": "dft", "known_error": "On metals of V to Ni other than oxides and halides in our tests, it told rightly whether a magnet has a net moment or is an antiferromagnet in 82 of 96, made strong magnets' net moments 14% too large on average, and gave moments to 13 of 22 that have no magnetic order. Its competing phases and elements may have used any of our builds. Put on one zero, their energies agreed within 0.13 meV per atom in nine of ten, but about one magnetic run in fifty ended in another state."}, "notes": ["The moments are spins alone, and a site's is that within a sphere whose radius is about 0.4 of its atom's shortest bond.", "A label such as Co1 counts that element's sites, in the structure's order.", "The values with spin–orbit coupling rest on a further run, with no atom moved and the spins started along c. All the others leave it out.", "Moments that are too large can reverse the polarisation's sign, as they do in iron.", "r²SCAN puts the magnetic metals Cr, Fe and Co too low in energy beside many of their compounds, so one that has been made can seem unstable, most of all where that element is among its competing phases.", "In our tests r²SCAN made most magnetic metals' net moments too large, a few by over half. A weak moment can be several times too large, and even a large one may not be real."], "caution": "Some of these results are doubtful; see the notes after them.", "structure": {"cell": {"a": 3.665, "c": 14.466}, "sites": [["Co", "4c", 0, 0.5, 0], ["Co", "4d", 0, 0.5, 0.25], ["Co", "4e", 0, 0, 0.1245], ["Pt", "4e", 0, 0, 0.3746]], "relaxed_in": "r²SCAN", "starting_structure": "a calculated one from the Alexandria database"}, "values": {"magnetic_order": "ferromagnetic", "kind_of_order_is_decided_in_this_method": true, "net_moment_μB_per_formula_unit": 6.23, "magnetisation_T": 1.49, "site_moments_μB": {"Co1": 2.1, "Co2": 2.11, "Co3": 2.04, "Pt": 0.35}, "spin_polarisation_at_fermi_level_percent": -71, "with_spin_orbit": {"sizes_of_spin_moments_μB": {"Co": 2.08, "Pt": 0.36}, "net_spin_moment_μB_per_formula_unit": 6.24}, "without_it_on_the_same_k_points": {"sizes_of_spin_moments_μB": {"Co": 2.09, "Pt": 0.35}, "net_spin_moment_μB_per_formula_unit": 6.25}, "list_of_orders": [{"order": "parallel spins", "energy_meV_per_magnetic_atom": 0}, {"order": "spins opposed in half of the Co1–Co3 pairs at 2.57 Å and none of the Co2–Co3 pairs at 2.58 Å", "energy_meV_per_magnetic_atom": 141}, {"order": "spins opposed in none of the Co1–Co3 pairs at 2.57 Å and half of the Co2–Co3 pairs at 2.58 Å", "energy_meV_per_magnetic_atom": 142}, {"order": "spins opposed in all of the Co1–Co3 pairs at 2.57 Å and none of the Co2–Co3 pairs at 2.58 Å", "energy_meV_per_magnetic_atom": 206}]}, "measured": ["Measured on Co3Pt (hexagonal, P63/mmc): saturation magnetisation 1.382 T.", "Measured on Co3Pt (phase not stated): saturation magnetisation 1.382 T.", "Measured on Co3Pt (hexagonal, P63/mmc): saturation magnetisation 1.38 T (298 K)."], "ground_state": {"method": "r²SCAN", "program": "dft", "energy_above_hull_meV_per_atom": 45}, "notes_on_the_results": {"notes": ["By their coarse meshes of k-points, the list's energies can be several meV off.", "The polarisation is averaged over about 0.1 eV, and is negative since it favours the minority spin.", "The crystal lies 45 meV per atom above another structure of this formula, one from the Materials Project in space group P6_3/mmc.", "This is the lowest state found from 17 collinear starts. The list's distances and energies, per Co, are from rougher runs with fewer k-points, on the structure relaxed from parallel spins. The list leaves out further states, from +170 up."]}}